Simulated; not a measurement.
{"formula": "BaPt", "space_group": "Cmcm", "property": "electric field gradients and quadrupole couplings", "method": {"name": "r²SCAN", "program": "dft", "known_error": "In our tests on 74 crystals, 83 quadrupole couplings of various elements lay typically 10% from the measured ones, and within 25% four times in five, though small ones can be far off."}, "notes": ["The gradients are for atoms at rest. Vzz is the tensor's principal value of largest size. A coupling is the size of eQVzz/h, for the isotope's tabulated quadrupole moment Q (Stone, IAEA, INDC(NDS)-0833, 2021).", "Spin–orbit coupling is left out, which can move the gradients at and beside Pt. In our tests it moved some heavy elements' by next to nothing, and Bi's in Bi₂Se₃ by over half."], "structure": {"cell": {"a": 4.4, "b": 11.614, "c": 4.632}, "sites": [["Ba", "4c", 0, 0.1393, 0.25], ["Pt", "4c", 0, 0.4275, 0.25]], "relaxed_in": "r²SCAN", "starting_structure": "a calculated one from the Alexandria database"}, "values": {"sites": {"Ba": {"Vzz_1e21_V_per_m2": -4.7, "asymmetry": 0.27, "Vzz_axis": "along a", "isotope": "137Ba", "quadrupole_coupling_size_MHz": 26.8, "highest_NQR_line_MHz": 13.6}, "Pt": {"Vzz_1e21_V_per_m2": null}}}, "ground_state": {"method": "r²SCAN", "program": "dft", "energy_above_hull_meV_per_atom": 50, "magnetic_order": "none"}, "notes_on_the_results": {"notes": ["In 10²¹ V/m², Vzz comes out as +19.5 (asymmetry 0.47) at Pt. That isn't given as a value, since this run lacks the harder PAW data that we use for that element.", "The remaining notes are on the crystal's structure and ground state.", "The crystal lies 50 meV per atom above another structure of this formula, a measured one (COD 4113101) in space group P6_3/mmc."]}, "run_times": {"this_property": ["r²SCAN single point with electric field gradients, 2 runs (4 atoms): 10 s (3,600 k-points) and 32 s (8,712 k-points) on 16 vCPUs."]}}